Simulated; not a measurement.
{"formula": "CsBeAsO4", "space_group": "Pna2_1", "property": "Bader charges", "method": {"name": "r²SCAN, with Bader's analysis of the density", "program": "our DFT code", "known_error": "In our tests on over 100 crystals, our DFT code's and VASP's mean charges of an element differed by 0.01 e in the median, and by about 0.3 e at most, in perchlorates, where our DFT code's match a calculation with all the electrons."}, "notes": ["A Bader charge is not an oxidation state: in a salt it's usually smaller, and in an alloy it also counts how the atoms share the space.", "Our own script averages the atoms' charges, and gives any maximum of the density on a bond between two like atoms of a non-metal or metalloid to those atoms.", "The remaining notes are on the crystal's structure and ground state.", "The gap in r²SCAN is typically 20 to 30% too narrow, by our tests."], "values": {"mean_charges_e": {"Cs": 0.89, "Be": 1.77, "As": 2.88, "O": -1.39}, "mean_basin_volumes_Å3": {"Cs": 34.4, "Be": 1.4, "As": 7.5, "O": 16.0}}, "structure": {"cell": {"a": 9.412, "b": 8.846, "c": 5.167}, "sites": [["Cs", "4a", 0.0061, 0.1826, 0], ["Be", "4a", 0.1706, 0.405, 0.4993], ["As", "4a", 0.1742, 0.5858, 0.9977], ["O", "4a", -0.0001, 0.6225, 0.9823], ["O", "4a", 0.2228, 0.4464, 0.7921], ["O", "4a", 0.2239, 0.538, 0.3003], ["O", "4a", 0.2416, 0.2445, 0.4081]], "relaxed_in": "r²SCAN", "starting_structure": "a measured one from the Crystallography Open Database"}, "ground_state": {"method": "r²SCAN", "program": "our DFT code", "energy_above_hull_meV_per_atom": 0, "magnetic_order": "none"}, "run_times": {"this_property": ["Our DFT code, r²SCAN single point with Bader charges (28 atoms, 90 k-points): 17 s on 16 vCPUs (AMD EPYC)."]}}